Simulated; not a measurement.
{"formula": "Zr9V4S", "space_group": "Cmcm", "property": "electric field gradients and quadrupole couplings", "method": {"name": "r²SCAN", "program": "dft", "known_error": "In our tests on 74 crystals, none a known magnet or with a U, 83 quadrupole couplings lay typically 10% from the measured ones, but small ones can be far off, and in four salts with nearly degenerate d orbitals Fe's Mössbauer splittings were mostly 1.6 to 3 times too large."}, "notes": ["The gradients are for atoms at rest. Vzz is the tensor's principal value of largest size. A coupling is the size of eQVzz/h, for the isotope's tabulated quadrupole moment Q (Stone, IAEA, INDC(NDS)-0833, 2021). A site's number counts its element's sites in the structure's order.", "The gradients are those of the magnetic state, whose order, uneven filling of the orbitals or slight distortion can give a site a gradient or an asymmetry that the structure's symmetry forbids. Where it makes a site's atoms differ, the largest is given. An NQR line leaves out the hyperfine field of that order, which would split it.", "The remaining notes are on the crystal's structure and ground state.", "r²SCAN can give a metal moments that are too large, or that the real one lacks, and can choose the wrong order."], "caution": "Some of these results are doubtful; see the notes after them.", "values": {"sites": {"Zr1": {"Vzz_1e21_V_per_m2": -0.43, "asymmetry": 0.72, "isotope": "91Zr", "quadrupole_coupling_size_MHz": 1.85, "highest_NQR_line_MHz": 0.512}, "Zr2": {"Vzz_1e21_V_per_m2": 5.18, "asymmetry": 0.87, "isotope": "91Zr", "quadrupole_coupling_size_MHz": 22.0, "highest_NQR_line_MHz": 5.95}, "Zr3": {"Vzz_1e21_V_per_m2": -9.6, "asymmetry": 0.33, "isotope": "91Zr", "quadrupole_coupling_size_MHz": 40.9, "highest_NQR_line_MHz": 12.0}, "Zr4": {"Vzz_1e21_V_per_m2": 3.68, "asymmetry": 0.12, "isotope": "91Zr", "quadrupole_coupling_size_MHz": 15.7, "highest_NQR_line_MHz": 4.69}, "V1": {"Vzz_1e21_V_per_m2": 1.74, "asymmetry": 0.1, "Vzz_axis": "along c", "isotope": "51V", "quadrupole_coupling_size_MHz": 2.19, "highest_NQR_line_MHz": 0.468}, "V2": {"Vzz_1e21_V_per_m2": 0.34, "asymmetry": 0.62, "Vzz_axis": "along a", "isotope": "51V", "quadrupole_coupling_size_MHz": 0.43, "highest_NQR_line_MHz": 0.088}, "V3": {"Vzz_1e21_V_per_m2": 3.14, "asymmetry": 0.63, "Vzz_axis": "along its bonds to V and Zr", "isotope": "51V", "quadrupole_coupling_size_MHz": 3.95, "highest_NQR_line_MHz": 0.81}, "S": {"Vzz_1e21_V_per_m2": 2.31, "asymmetry": 0.9, "isotope": "33S", "quadrupole_coupling_size_MHz": 3.87, "highest_NQR_line_MHz": 2.18}}}, "structure": {"cell": {"a": 8.376, "b": 15.443, "c": 8.609}, "sites": [["Zr", "4c", 0, 0.4458, 0.25], ["Zr", "8f", 0, 0.194, 0.5391], ["Zr", "8g", 0.1947, 0.2681, 0.25], ["Zr", "16h", 0.1984, 0.4045, 0.5568], ["V", "4a", 0, 0, 0], ["V", "4c", 0, 0.1008, 0.25], ["V", "8g", 0.1631, 0.9488, 0.25], ["S", "4c", 0, 0.6842, 0.25]], "relaxed_in": "r²SCAN", "starting_structure": "a calculated one from the Materials Project"}, "ground_state": {"method": "r²SCAN", "program": "dft", "energy_above_hull_meV_per_atom": 44, "magnetic_order": "antiferromagnetic", "kind_of_order_is_decided_in_this_method": false}, "notes_on_the_results": {"notes": ["At V2, a coarser mesh of k-points changes the gradient by 17%.", "By Löwdin's projections, V1's d orbitals hold 3.96 electrons, and dxy + dx²−y² − (dxz + dyz)/2 − dz² is −0.13, with z along the axis of Vzz; V2's d orbitals hold 3.90 electrons, and dxy + dx²−y² − (dxz + dyz)/2 − dz² is +0.05, with z along the axis of Vzz; V3's d orbitals hold 3.91 electrons, and dxy + dx²−y² − (dxz + dyz)/2 − dz² is 0.00, with z along the axis of Vzz. These counts move charge from anions to cations, so they compare only between sites with like neighbours, and to about 0.03 electron. A positive imbalance makes Vzz more positive, but uneven p orbitals, which aren't counted, often outweigh it.", "At Zr1, Zr2, Zr3, Zr4 and S, a coarser mesh of k-points may change the gradient by up to a quarter, or by 0.04 × 10²¹ V/m² where it is small.", "Where the asymmetry is near 1, Vzz's sign and axis say little.", "The remaining notes are on the crystal's structure and ground state.", "The crystal's relaxation began in space group P6_3/mmc with 28 atoms in the primitive cell, and didn't keep that symmetry.", "The magnetic order is undecided, since the lowest states are too close to rank with confidence."]}, "run_times": {"this_property": ["r²SCAN single point with electric field gradients, 2 runs (56 atoms, spin-polarised): 4.1 min (48 k-points) and 8.7 min (100 k-points) on 16 vCPUs (AMD EPYC).", "r²SCAN single point (56 atoms, 108 k-points, spin-polarised): 9.7 min on 16 vCPUs (AMD EPYC).", "Together these used 6.0 vCPU-hours."]}}